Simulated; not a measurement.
{"formula": "ZrSnSb", "space_group": "Fddd", "property": "optical response and colour of a metal", "method": {"name": "r²SCAN", "program": "dft", "known_error": "In our tests on 21 metals, its reflectance near 633 nm missed the measured one by 4 percentage points in the median, but by 19 to 28 in copper, TiN and AuAl₂, and in an earlier test by 38 in VN."}, "notes": ["The spectrum is that of independent particles, without local fields or spin–orbit coupling. The free electrons' damping isn't calculated, but taken as 0.1 eV. The transitions between bands are smeared by 0.1 eV, and their lifetimes, which would smooth peaks and dips, are left out.", "A reflectance is a flat surface's at normal incidence, and the colour is that of its mirror reflection in daylight. They and ε are means over polarisations. The film is free-standing and has that mean ε, and the sunlight is AM1.5G. The sphere is far smaller than the wavelength, and a value for a range is a mean over photon energy. The dip is the lowest clear local minimum from 390 to 750 nm, and its place is only rough.", "The lowest plasmon is taken as the first energy at which ε₁ rises through zero with an ε₂ under 2, or under 5 if that zero is sharp. The strongest peak of energy loss can lie far higher. Over 8 eV ε₁ often grazes zero, so the plasmon can be many eV wide, and another zero could have counted. Its energy hasn't been tested against measurement."], "caution": "The crystal's structure or ground state is in some doubt; see the notes after the results.", "structure": {"origin_choice": 2, "cell": {"a": 5.65, "b": 10.434, "c": 20.175}, "sites": [["Zr", "16g", 0.125, 0.125, 0.2503], ["Sn", "16f", 0.125, 0.2947, 0.125], ["Sb", "16g", 0.125, 0.125, 0.5516]], "relaxed_in": "r²SCAN", "starting_structure": "a calculated one from the Alexandria database"}, "values": {"unscreened_plasma_energy_of_free_electrons_eV": 3.12, "least_unscreened_plasma_energy_over_polarisations_eV": 2.55, "polarisation_of_plasmon_and_onset": "along a", "lowest_plasmon_eV": 15.78, "interband_onset_eV": null, "reflectance_percent": {"450 nm": 53, "550 nm": 53, "633 nm": 55, "650 nm": 55}, "permittivity_at_633_nm": {"ε1": 4.6, "ε2": 25}, "dip_in_reflectance": {"wavelength_nm": 390, "reflectance_percent": 51}, "interband_ε2": {"0.5 eV": 37, "0.75 eV": 34, "1 eV": 36, "1.25 eV": 29, "1.5 eV": 25, "2 eV": 24, "3 eV": 18, "5 eV": 11}, "colour_CIELAB": {"L*": 78, "a*": 0, "b*": 0, "C*": 0}, "sunlight_absorbed_by_an_opaque_piece_percent": 45, "daylight_through_a_10_nm_film_percent": 19, "width_of_hyperbolic_range_eV": 0.0, "absorption_of_a_small_sphere_in_water_um2_per_um3": {"400 to 700 nm": 11, "700 to 1350 nm": 4.1}, "mean_interband_ε2_from_800_to_2500_nm": 32}, "ground_state": {"method": "r²SCAN", "program": "dft", "energy_above_hull_meV_per_atom": 120, "magnetic_order": "none"}, "notes_on_the_results": {"notes": ["The free electrons' plasma energy is 3.12 eV (3.5 along a, 3.3 along b and 2.5 along c). The plasmon is given for light polarised along a, where the crystal conducts best. That polarisation's ε₁ first rises through zero at 0.60 eV, but with an ε₂ of 27 that is too damped to count as a plasmon. The lowest zero that is sharp, or has little loss, is the plasmon at 15.78 eV.", "For light polarised along a, the ε₂ of the transitions between bands is already over 1 at 0.3 eV, the lowest energy that is looked at, so no onset is given. A clear window, in which it stays under 1 just above the plasmon, is looked for only where the plasmon lies under 5 eV.", "At 633 nm, depending on the polarisation, it reflects 52% along a, 59% along b and 54% along c, a contrast of 7 points.", "The absorption of a small sphere of it in water has no strong, clear peak between 0.5 and 5 eV, but rises to 45 μm² per μm³ by 5 eV. The sphere's plasmon needs ε₁ near −3.5 and a small ε₂.", "From 2.35 eV to 3.80 eV, ε₁ is negative for one polarisation and positive for another, and that is the widest of several such stretches. But to count as hyperbolic it has to be larger in size than ε₂ in both, and no such range is 0.05 eV wide. Within that stretch it comes nearest at 3.00 eV, where ε is 2.6 + 16i along a, −2.9 + 18i along b and 2.1 + 20i along c.", "The remaining notes are on the crystal's structure and ground state.", "Another structure of this formula, one built by analogy with a form of ZrGeSb, in space group P4/nmm, lies 118 meV per atom below the crystal."]}, "run_times": {"this_property": ["r²SCAN single point with independent-particle optics (12 atoms, 240 k-points, 120-point k-mesh for the optics, 187 bands, k·p interpolation between the k-points): 2.9 min on 4 vCPUs (Intel Xeon)."]}}